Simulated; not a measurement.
{"formula": "Au4InSn3", "space_group": "P2/c", "property": "relaxed structure and formation energy", "method": {"name": "r²SCAN", "program": "dft", "known_error": "On alloys and other crystals with few anions or none in our tests, it missed measured formation enthalpies by 0.05 eV per atom and volumes by 1.5% on average. Its competing phases and elements may have used any of our builds. Put on one zero, their energies agreed within 0.13 meV per atom in nine of ten, but about one magnetic run in fifty ended in another state."}, "notes": ["A learned potential took the relaxation's first steps, and DFT finished it. No distortion of lower symmetry was looked for, except any that an order of spins or orbitals brings, so the crystal may be unstable against one.", "The values with spin–orbit coupling rest on a further run, with no atom moved. All the others leave it out.", "The hull is built from a list of measured and predicted phases of these elements, in the same method. Most of those were relaxed by a learned potential and then loosely by DFT, which in a few left the potential's cell as it was.", "In our tests the cohesive energies of 22 transition metals missed by 0.4 eV per atom on average, and a compound carries its elements' errors in proportion.", "The states at the Fermi level are averaged over about 0.1 eV.", "A label such as Au1 counts that element's sites, in the structure's order.", "The formation energy is relative to fcc Au, tetragonal In and grey Sn.", "Our list of phases has no other structure of this formula, so none was compared.", "r²SCAN puts grey tin, the reference for Sn, about 0.1 eV per atom too far below white tin, the metal (against the real difference in Mehl et al., arXiv:2010.07168). So a metal's formation energy can be about 0.1 eV too high for each Sn atom, as our fit to measured intermetallics also finds, with a wide scatter. That changes its energy above the hull only where elemental Sn is a competing phase."], "values": {"formation_energy_eV_per_atom": -0.121, "energy_above_hull_meV_per_atom": 51, "cohesive_energy_eV_per_atom": 3.36, "band_gap_eV": 0.0, "states_at_fermi_level_per_eV_per_atom": 0.41, "unenhanced_sommerfeld_coefficient_mJ_per_K2_per_mol_of_atoms": 0.97, "density_g_per_cm3": 11.38, "volume_Å3_per_atom": 22.97, "magnetic_order": "none", "formation_energy_with_spin_orbit_eV_per_atom": -0.119, "band_gap_with_spin_orbit_eV": 0.0, "states_at_fermi_level_with_spin_orbit_per_eV_per_atom": 0.41, "dimensions_of_bonding": 3, "is_polar": false, "nearest_neighbours_Å": {"Au–In": 2.84, "Au–Sn": 2.84}, "neighbours": {"Au1": "2 In at 2.84 Å and 4 Sn (3 at 2.84 and 1 at 2.85 Å)", "Au2": "5 Sn (1 at 2.84 and 4 at 2.85 Å) and 1 In at 2.85 Å", "In": "6 Au (4 at 2.84 and 2 at 2.85 Å) [octahedron, angles 86 to 94°]", "Sn1": "6 Au (2 at 2.84 and 4 at 2.85 Å) [octahedron, angles 86 to 94°]", "Sn2": "6 Au (2 at 2.84 and 4 at 2.85 Å) [octahedron, angles 86 to 94°]", "Sn3": "6 Au (4 at 2.84 and 2 at 2.85 Å) [octahedron, angles 86 to 94°]"}, "shortest_distances_of_other_pairs_Å": {"Au–Au": 3.88, "In–Sn": 3.89, "Sn–Sn": 3.89, "In–In": 3.97}, "lowest_mixture_of_other_formulas": [{"formula": "AuSn", "space_group": "P6_3/mmc", "share_of_atoms": 0.5, "formation_energy_eV_per_atom": -0.13, "structure_is_from": "the Materials Project"}, {"formula": "Au2InSn", "space_group": "P2_1/m", "share_of_atoms": 0.5, "formation_energy_eV_per_atom": -0.214, "structure_is_from": "Alexandria"}], "energy_above_that_mixture_meV_per_atom": 51}, "structure": {"cell": {"a": 6.994, "b": 8.314, "c": 6.785, "beta": 111.35}, "sites": [["Au", "4g", 0.2496, 0.125, 0.5005], ["Au", "4g", 0.2505, 0.3748, -0.0004], ["In", "2e", 0, 0.8755, 0.25], ["Sn", "2e", 0, 0.3745, 0.25], ["Sn", "2f", 0.5, 0.1245, 0.25], ["Sn", "2f", 0.5, 0.6256, 0.25]], "relaxed_in": "r²SCAN", "before_relaxation": {"source": "a calculated one from the Alexandria database", "space_group": "P2/c", "cell": {"a": 6.954, "b": 8.482, "c": 6.951, "beta": 112.1}, "sites": [["Au", "4g", 0.2493, 0.1254, 0.4984], ["Au", "4g", 0.2513, 0.3741, 0.0013], ["In", "2e", 0, 0.8742, 0.25], ["Sn", "2e", 0, 0.3771, 0.25], ["Sn", "2f", 0.5, 0.1238, 0.25], ["Sn", "2f", 0.5, 0.6251, 0.25]]}}, "notes_on_the_results": {"notes": ["No lower state came from starting with parallel spins."]}, "run_times": {"relaxation_and_ground_state": ["The learned potential PET-MAD, first guess at the structure, which DFT may not use (16 atoms): 8 s on 4 vCPUs (AMD EPYC).", "r²SCAN single point, 2 runs (16 atoms): 40 s (90 k-points, light settings) and 52 s (36 k-points, spin-polarised) on 4 vCPUs (Intel Xeon).", "r²SCAN single point, 3 runs (16 atoms): from 15 s (90 k-points, spin-polarised, light settings) to 25 s (240 k-points) on 16 vCPUs (Intel Xeon), summing to 55 s.", "r²SCAN relaxation, 3 runs (16 atoms): from 45 s (120 k-points, 6 steps) to 53 s (240 k-points, 6 steps) on 16 vCPUs (Intel Xeon), summing to 2.4 min.", "r²SCAN single point with band energies (16 atoms, 144 k-points, bands at 204 k-points): 48 s on 16 vCPUs (Intel Xeon).", "r²SCAN single point with density of states (16 atoms, 60 k-points, 480-point k-mesh for the density of states): 37 s on 16 vCPUs (Intel Xeon).", "r²SCAN+SOC single point with density of states (16 atoms, 60 k-points, 480-point k-mesh for the density of states): 1.7 min on 16 vCPUs (Intel Xeon).", "Together these used 1.8 vCPU-hours."]}}